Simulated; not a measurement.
{"formula": "Ti6CO3N2", "space_group": "C2/m", "property": "plasma frequency and Fermi velocity", "method": {"name": "r²SCAN", "program": "The DFT code and BoltzTraP2 26.3.1", "known_error": "In our tests on 28 metals, its plasma frequencies missed the measured ones by 13% in the median and were mostly too high, most of all in the magnets Fe and FeSn, at 1.7 and 2.6 times the measured."}, "caution": "Some of these results are doubtful; see the notes after them.", "values": {"plasma_frequency_eV": null, "rms_fermi_velocity_1e5_m_per_s": null, "resistivity_times_mean_free_path_1e-16_ohm_m2": null}, "structure": {"cell": {"a": 13.226, "b": 3.01, "c": 6.073, "beta": 103.87}, "sites": [["Ti", "4i", 0.1602, 0, 0.0968], ["Ti", "4i", 0.1731, 0, 0.5674], ["Ti", "4i", 0.4949, 0, 0.7634], ["C", "2a", 0, 0, 0], ["O", "2c", 0, 0, 0.5], ["O", "4i", 0.3332, 0, 0.168], ["N", "4i", 0.3337, 0, 0.6675]], "relaxed_in": "r²SCAN", "starting_structure": "a calculated one from the Alexandria database"}, "ground_state": {"method": "r²SCAN", "program": "dft", "energy_above_hull_meV_per_atom": 25, "magnetic_order": "none"}, "notes_on_the_results": {"notes": ["The sums over the Fermi surface are at 300 K, without spin–orbit coupling. The plasma frequency is Drude's, unscreened. All electrons are taken to have one mean free path λ, which isn't calculated. Correlations that make electrons heavier are left out. The figures below failed a check, so they are only a guide, and aren't given as values.", "The plasma frequency is 6.78 eV at 22° from [101], 6.76 along b and 2.83 at 19° from [10−1], with a root mean square of 5.76. The root-mean-square velocity is 5.42 × 10⁵ m/s. On their own k-mesh, these sums have 0.42 states per eV and atom at the Fermi level.", "The resistivity times λ is 6.28 × 10⁻¹⁶ Ω m² along b, 6.30 at 22° from [101] and 30.3 at 20° from [10−1], with a harmonic mean of 8.55.", "These figures fail our check of the slopes at some points, where the interpolated ones are about 6% too shallow."]}, "run_times": {"this_property": ["r²SCAN single point with band energies, 14 runs (12 atoms, 450 k-points): from 11 s (bands at 168 k-points) to 30 s (bands at 2,022 k-points) on 16 vCPUs (AMD EPYC), summing to 4.6 min.", "BoltzTraP2, band interpolation and Boltzmann transport, 3 runs (12 atoms): from 6 s (5 bands, 168 irreducible k-points) to 9 s (6 bands, 1,171 irreducible k-points) on 4 vCPUs (Intel Xeon), summing to 21 s.", "BoltzTraP2, band interpolation and Boltzmann transport, 2 runs (12 atoms, 6 bands): 49 s (3,554 irreducible k-points) and 3.6 min (10,112 irreducible k-points) on 32 vCPUs (AMD EPYC).", "Together these used 3.6 vCPU-hours."]}}